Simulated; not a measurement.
{"formula": "MgPtF6", "space_group": "R-3", "property": "Seebeck coefficient against doping and temperature", "of": {"carriers": "holes"}, "method": {"name": "Boltzmann equation at a constant relaxation time, on HSE06's bands with spin–orbit coupling, as our own script fitted them to its levels and r²SCAN's", "program": "The DFT code and BoltzTraP2 26.3.1", "known_error": "In our only tests with gaps over 1 eV in r²SCAN, on three oxides and TiCoSb, whose gaps reach 2.2 eV, it fell short of all 14 measured coefficients, typically by a third."}, "notes": ["BoltzTraP2 interpolated the bands from 98 k-points that symmetry leaves distinct, and misses further points near the edges by about 1 meV.", "Each mass is that of one parabolic band with as many holes and the same conductivity or Seebeck coefficient.", "The values without an axis are for grains of all orientations side by side.", "While one sign of carrier conducts, the coefficient depends on how the relaxation time changes with energy, and not on its length. The second set of values has scattering in proportion to the density of states, which in doped crystals missed measurements by more, nearly always falling short, and sometimes had the wrong sign.", "Doping only moves the Fermi level in the static crystal's bands, which is crude at 10²¹ per cm³. Phonon drag and polarons are left out, and whether the crystal can be so doped or so heated isn't calculated.", "The remaining notes are on the crystal's structure and ground state.", "In our tests on compounds of Rh, Ir, Pd, Pt or Au with oxygen or a halogen, the gap in r²SCAN was typically 30 to 50% narrower than HSE06's, which may itself be too wide.", "With spin–orbit coupling a gap in r²SCAN is usually too narrow, so it needn't be nearer the real one than the gap without."], "caution": "Some of these results are doubtful; see the notes after them.", "values": {"net_doping_per_cm3": [1e+18, 1e+19, 1e+20, 1e+21], "seebeck_coefficient_microvolt_per_K": {"300 K": [846, 647, 448, 248], "600 K": [858, 660, 461, 260], "900 K": [860, 662, 463, 262]}, "seebeck_coefficient_with_scattering_by_density_of_states_microvolt_per_K": {"300 K": [847, 649, 450, 252], "600 K": [875, 677, 478, 278], "900 K": [878, 680, 481, 280]}, "seebeck_coefficient_by_axis_microvolt_per_K": {"a": {"300 K": [849, 650, 452, 250], "600 K": [859, 661, 462, 260], "900 K": [861, 663, 464, 262]}, "c": {"300 K": [844, 646, 447, 246], "600 K": [858, 660, 461, 259], "900 K": [860, 662, 463, 261]}}, "conductivity_over_relaxation_time_1e18_per_ohm_m_s": {"300 K": [0.0013, 0.013, 0.13, 1.3], "600 K": [0.00084, 0.0084, 0.084, 0.81], "900 K": [0.00061, 0.0061, 0.061, 0.58]}, "conductivity_over_relaxation_time_by_axis_1e18_per_ohm_m_s": {"a": {"300 K": [0.00062, 0.0062, 0.062, 0.6], "600 K": [0.0004, 0.004, 0.04, 0.39], "900 K": [0.00029, 0.0029, 0.029, 0.28]}, "c": {"300 K": [0.0027, 0.027, 0.27, 2.6], "600 K": [0.0017, 0.017, 0.17, 1.7], "900 K": [0.0012, 0.012, 0.12, 1.2]}}, "fermi_level_below_the_valence_band_top_eV": {"300 K": [-0.21, -0.15, -0.1, -0.03], "600 K": [-0.46, -0.34, -0.22, -0.1], "900 K": [-0.71, -0.54, -0.36, -0.17]}, "conductivity_mass_in_electron_masses": {"300 K": [21, 21, 21, 22], "600 K": [33, 33, 34, 35], "900 K": [46, 46, 46, 48]}, "seebeck_mass_in_electron_masses": {"300 K": [15, 15, 15, 14], "600 K": [8.4, 8.4, 8.4, 7.9], "900 K": [5.7, 5.7, 5.7, 5.4]}, "highest_power_factor_over_relaxation_time_1e10_W_per_m_K2_s": {"300 K": 7.8, "600 K": 5.5, "900 K": 4.0}, "doping_at_that_power_factor_per_cm3": {"300 K": 1e+21, "600 K": 1e+21, "900 K": 1e+21}, "seebeck_coefficient_at_that_power_factor_microvolt_per_K": {"300 K": 248, "600 K": 260, "900 K": 262}, "gap_of_these_bands_eV": 4.6}, "structure": {"cell": {"a": 4.985, "c": 13.666}, "sites": [["Mg", "3a", 0, 0, 0], ["Pt", "3b", 0, 0, 0.5], ["F", "18f", 0.0056, 0.3627, 0.2494]], "relaxed_in": "r²SCAN", "starting_structure": "a calculated one, made by putting other elements into a structure from the Materials Project or the Crystallography Open Database and relaxing it with the learned potential PET-OMat"}, "ground_state": {"method": "r²SCAN", "program": "dft", "energy_above_hull_meV_per_atom": 0, "magnetic_order": "none"}, "notes_on_the_results": {"notes": ["The holes are so heavy that they may hop rather than move in bands, which the calculation assumes.", "The bands are r²SCAN's, corrected by a fit to HSE06's own levels at 53 k-points. Near the edges the fit misses a point that is left out of it by about 1 meV, on average.", "The bands have a gap of 4.60 eV, against a gap of 2.90 eV in r²SCAN with spin–orbit coupling.", "Within 0.3 eV of their top, the valence bands have maxima at the zone-boundary point k = (0, 0, 1.5) (one valley). Here k is in the reciprocal axes of the conventional cell. Valleys with a barrier of under 15 meV between them count as one.", "The highest power factor is sought among the dopings of 10¹⁷ to 10²¹ per cm³ that give the coefficient the carriers' own sign, and leave the Fermi level within 0.5 eV of the gap. At 300, 600 and 900 K it is still rising at one of those limits."]}, "run_times": {"this_property": ["r²SCAN+SOC single point with band energies, 2 runs (8 atoms, 98 k-points): 8 s (bands at 74 k-points) and 8 s (bands at 49 k-points) on 16 vCPUs (AMD EPYC).", "r²SCAN+SOC single point with band energies, 2 runs (8 atoms, 98 k-points): 11 s (bands at 14 k-points) and 13 s (bands at 15 k-points) on 4 vCPUs (AMD EPYC).", "Gaussian-process model of a hybrid's correction to the bands, 3 runs: 1 s each on 4 vCPUs (AMD EPYC), summing to 3 s.", "HSE06+SOC single point with band energies, 2 runs (8 atoms, 4×4×4 k-mesh, light settings): 45 s (bands at 17 k-points) and 55 s (bands at 22 k-points) on 16 vCPUs (AMD EPYC).", "BoltzTraP2, band interpolation and Boltzmann transport (8 atoms, 5 bands, 98 irreducible k-points): 6 s on 4 vCPUs (AMD EPYC).", "BoltzTraP2, band interpolation and search for valleys (8 atoms, 5 bands, 98 irreducible k-points): 3 s on 4 vCPUs (AMD EPYC).", "Together these used 33 vCPU-minutes."]}}